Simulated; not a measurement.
{"material": "amorphous Fe₆₆B₁₇C₉Co₈", "nominal_atomic_percent": {"B": 17.0, "C": 9.0, "Co": 8.0, "Fe": 66.0}, "how_its_cells_were_made": "The learned potential PET-OMat-S 1.0 cooled 4 melts of about 100 atoms (starting temperature 2300 to 3100 K) at 64 to 84 K/ps, with its pressure corrected to DFT's, to 45% of their starting temperature, and then to 300 K in a few ps. VASP, in r²SCAN at one k-point, with collinear spin from a ferromagnetic start, then relaxed each glass's atoms and volume at 0 K. So fast a quench leaves more disorder than a real glass has, and the composition may really crystallise or unmix.", "cell": "Number 3 of 4. One cell's values scatter about the glass's.", "atoms_in_the_cell": {"B": 16, "C": 9, "Co": 8, "Fe": 64}, "structure": {"method": "A learned potential's quench, relaxed in r²SCAN by VASP.", "cubic_cell_side_angstrom": 9.93, "positions_angstrom": {"B": [[7.66, 0.75, 2.3], [1.94, 7.17, 4.95], [4.15, 9.23, 9.54], [5.46, 5.43, 4.89], [1.21, 7.51, 0.01], [8.36, 8.2, 5.59], [8.68, 6.86, 7.1], [6.64, 0.62, 0.94], [8.66, 6.83, 1.47], [5.53, 3.07, 8.24], [9.56, 5.97, 2.68], [1.52, 8.07, 6.43], [4.58, 8.04, 3.57], [6.15, 4.7, 2.07], [6.27, 2.84, 4.5], [3.88, 2.11, 2.83]], "C": [[8.96, 2.28, 9.0], [2.54, 5.19, 7.52], [0.12, 3.47, 5.83], [1.83, 1.94, 7.84], [5.62, 5.68, 9.49], [8.34, 8.85, 9.0], [4.95, 0.28, 5.45], [1.51, 9.75, 2.67], [3.09, 5.09, 2.7]], "Co": [[3.48, 8.72, 5.47], [2.54, 8.34, 3.32], [9.88, 0.77, 2.17], [4.55, 0.66, 1.17], [9.9, 6.88, 5.45], [1.4, 5.83, 3.45], [2.35, 3.44, 3.63], [8.11, 7.23, 3.42]], "Fe": [[6.02, 4.02, 6.33], [4.45, 5.35, 1.12], [9.39, 4.61, 4.3], [2.27, 4.09, 1.14], [8.0, 0.68, 8.59], [0.24, 3.32, 2.16], [6.14, 1.34, 6.68], [2.22, 1.57, 1.76], [4.68, 4.1, 3.45], [2.38, 8.49, 8.39], [1.46, 5.01, 5.81], [8.16, 2.14, 0.78], [3.73, 4.48, 5.9], [7.06, 4.53, 3.89], [9.08, 4.81, 6.95], [0.76, 1.93, 9.81], [9.86, 2.2, 7.35], [6.37, 3.98, 0.1], [5.3, 6.71, 6.45], [4.45, 8.03, 1.42], [8.07, 2.86, 5.65], [1.86, 3.76, 8.52], [0.76, 6.43, 7.91], [0.13, 1.86, 4.61], [8.84, 7.05, 9.33], [8.47, 9.51, 3.79], [6.67, 6.63, 0.92], [4.34, 2.14, 4.93], [9.67, 8.71, 7.31], [6.33, 8.97, 2.5], [4.09, 2.88, 0.12], [0.47, 5.72, 0.78], [2.26, 0.94, 4.13], [6.18, 8.61, 5.13], [0.38, 8.03, 2.1], [6.57, 0.9, 4.31], [1.96, 2.65, 5.96], [8.18, 4.72, 1.72], [5.89, 6.54, 3.19], [2.9, 0.9, 9.1], [7.52, 3.07, 8.04], [8.19, 2.45, 3.28], [4.65, 9.44, 7.43], [4.81, 7.27, 8.84], [0.65, 9.08, 4.74], [4.44, 4.8, 8.25], [5.66, 1.23, 9.07], [7.14, 8.28, 7.42], [6.28, 8.89, 9.67], [7.44, 6.21, 5.53], [9.21, 4.22, 9.37], [8.29, 8.97, 1.11], [2.64, 6.04, 9.32], [2.53, 6.7, 1.59], [3.86, 2.31, 7.4], [7.07, 5.73, 8.16], [3.09, 6.8, 6.82], [0.32, 9.41, 9.58], [3.67, 6.3, 4.21], [8.45, 0.4, 6.09], [4.4, 0.12, 3.48], [2.32, 9.18, 0.91], [1.79, 0.3, 6.74], [5.99, 2.43, 2.15]]}}, "density": {"method": "The volume that VASP's r²SCAN gave after the learned potential's quench.", "known_error": "Against 31 measured amorphous metals it was 3% high on average, and its root-mean-square error in a change was 9%.", "g_per_cm3": 7.34}}